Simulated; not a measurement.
{"formula": "Sc6Ru5Pt", "space_group": "Cmmm", "property": "orbital make-up of the electronic states", "method": {"name": "r²SCAN, with Löwdin's projections of the states", "program": "our DFT code", "known_error": "In our tests on 61 crystals, our DFT code and VASP agreed within 0.05 eV on a centre and 1 point on a share nine times in ten, but another choice of orbitals often changes a share by 10 to 60% of itself, and typically moves a centre by 0.1 eV, or by 0.3 for an early metal's d and 0.7 for a metal's p."}, "notes": ["Our DFT code projects the states on free atoms' orbitals, made orthogonal by Löwdin's method, and our own script averages over energy, so counts and shares are approximate.", "A shell's centre is the mean energy of the middle 80% of its filled states, over all its element's atoms, and its marks are the means around their 10% and 90% points. Its count includes its share of the bonds, so a formally empty shell has one too.", "Energies are from the Fermi level, and states are counted down to −12 eV, or −17 for Sc 3d. A shell may have gaps between its marks, so its centre is a mean and needn't be a level. Weight in a distant band can pull a mark far out, and the centre too.", "Densities of states are of both spins, and are converged to about 5%, except beside narrow peaks and in dips. Those at the Fermi level are averaged over about 0.1 eV, so beside a steep edge they take in its tail.", "The rest of the states lies in shells that aren't named, such as most elements' outer s, or in no orbital, as between the atoms. Most metals' empty p shells aren't projected on, so their neighbours' counts and shares take in part of that weight.", "The d shell of Sc is wide enough to take in part of the neighbours' states, so its weight in the filled states and at the Fermi level can be too high.", "These states are calculated without spin–orbit coupling, which would split Pt 5d."], "structure": {"cell": {"a": 4.535, "b": 13.578, "c": 6.4}, "sites": [["Sc", "4k", 0, 0, 0.2445], ["Sc", "8n", 0, 0.3308, 0.2478], ["Ru", "2b", 0.5, 0, 0], ["Ru", "4i", 0, 0.166, 0], ["Ru", "4j", 0, 0.166, 0.5], ["Pt", "2c", 0.5, 0, 0.5]], "relaxed_in": "r²SCAN", "starting_structure": "a calculated one from the Alexandria database"}, "values": {"filled_shells": {"Sc 3d": {"electrons_per_atom": 1.8, "centre_eV": -1.91, "lower_mark_eV": -3.7, "upper_mark_eV": -0.4}, "Ru 4d": {"electrons_per_atom": 7.6, "centre_eV": -1.68, "lower_mark_eV": -3.0, "upper_mark_eV": -0.6}, "Pt 5d": {"electrons_per_atom": 8.9, "centre_eV": -3.76, "lower_mark_eV": -4.2, "upper_mark_eV": -2.1}}, "states_at_the_fermi_level_per_eV_per_atom": 0.54, "mean_states_per_eV_per_atom_in_ranges_from_the_fermi_level": {"−1.5 to 0 eV": 1.34, "−0.3 to 0 eV": 0.72, "0 to 0.3 eV": 0.47, "0 to 1.5 eV": 0.32}, "shares_at_the_fermi_level_percent": {"Sc 3d": 39, "Ru 4d": 33, "Pt 5d": 2, "the rest": 26}, "states_at_the_fermi_level_per_eV_per_atom_of_its_element": {"Sc 3d": 0.42, "Ru 4d": 0.42, "Pt 5d": 0.12}}, "ground_state": {"method": "r²SCAN", "program": "our DFT code", "energy_above_hull_meV_per_atom": 0, "magnetic_order": "none"}, "notes_on_the_results": {"notes": ["Within 1.5 eV of the Fermi level the density of states, per eV and atom and averaged over about 0.1 eV, is highest (1.87) at −1.05 eV. It stays above half of that from −2.98 to −0.28 eV, which reaches beyond those 1.5 eV. Within 1.5 eV of the Fermi level it is lowest (0.18) at +0.95 eV."]}, "run_times": {"this_property": ["Our DFT code, r²SCAN single point with density of states (12 atoms, 384 k-points, 2,475-point k-mesh for the density of states): 45 s on 16 vCPUs (AMD EPYC)."]}}